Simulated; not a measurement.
{"formula": "V2Co2Ir2ZnAl", "space_group": "P-4m2", "property": "relaxed structure and formation energy", "method": {"name": "r²SCAN", "program": "dft", "known_error": "On magnetic metals in our tests, it missed measured formation enthalpies by 0.08 eV per atom and volumes by 2% on average. Its competing phases and elements may have used any of our builds. Put on one zero, their energies agreed within 0.13 meV per atom in nine of ten, but about one magnetic run in fifty ended in another state."}, "notes": ["A learned potential took the relaxation's first steps, and DFT finished it. No distortion of lower symmetry was looked for, except any that an order of spins or orbitals brings, so the crystal may be unstable against one.", "The values with spin–orbit coupling rest on a further run, with no atom moved and the spins started along c. All the others leave it out.", "The hull is built from a list of measured and predicted phases of these elements, in the same method. Most of those were relaxed by a learned potential and then loosely by DFT, which in a few left the potential's cell as it was.", "In our tests the cohesive energies of 22 transition metals missed by 0.4 eV per atom on average, and a compound carries its elements' errors in proportion.", "The states at the Fermi level are averaged over about 0.1 eV.", "A label such as V1 counts that element's sites, in the structure's order.", "Our list of phases has no other structure of this formula, so none was compared.", "r²SCAN puts the magnetic metals Cr, Fe and Co too low in energy beside many of their compounds, so one that has been made can seem unstable, most of all where that element is among its competing phases. In our tests, the formation energies of CoSb, Co₂P, Zr₂Co, HfCo₂, FeGe, FeSi and Cr₃Si lay about 0.1 to 0.2 eV per atom above measured ones, but those of Pt's alloys with Cr or Fe (CrPt₃, FePt, FePt₃ and Fe₃Pt) lay about as far below.", "r²SCAN can give a metal moments that are too large, or that the real one lacks, and can choose the wrong order."], "values": {"formation_energy_eV_per_atom": -0.504, "energy_above_hull_meV_per_atom": 0, "cohesive_energy_eV_per_atom": 5.27, "band_gap_eV": 0.0, "states_at_fermi_level_per_eV_per_atom": 0.71, "unenhanced_sommerfeld_coefficient_mJ_per_K2_per_mol_of_atoms": 1.67, "density_g_per_cm3": 11.23, "volume_Å3_per_atom": 12.87, "magnetic_order": "antiferromagnetic", "kind_of_order_is_decided_in_this_method": true, "net_moment_μB_per_formula_unit": 0.0, "formation_energy_with_spin_orbit_eV_per_atom": -0.499, "band_gap_with_spin_orbit_eV": 0.0, "states_at_fermi_level_with_spin_orbit_per_eV_per_atom": 0.68, "dimensions_of_bonding": 3, "is_polar": false, "nearest_neighbours_Å": {"Ir–Al": 2.53, "V–Ir": 2.53, "Co–Zn": 2.54, "V–Co": 2.54}, "neighbours": {"V1": "4 Co at 2.54 Å, 4 Ir at 2.58 Å, 4 Zn at 2.95 Å and 2 Al at 2.96 Å", "V2": "4 Ir at 2.53 Å, 4 Co at 2.57 Å, 4 Al at 2.95 Å and 2 Zn at 2.96 Å", "Co": "4 V (2 at 2.54 and 2 at 2.57 Å), 2 Zn at 2.54 Å, 2 Al at 2.57 Å and 6 Ir (1 at 2.94, 4 at 2.95 and 1 at 2.97 Å)", "Ir": "4 V (2 at 2.53 and 2 at 2.58 Å), 2 Al at 2.53 Å, 2 Zn at 2.58 Å and 6 Co (1 at 2.94, 4 at 2.95 and 1 at 2.97 Å)", "Zn": "4 Co at 2.54 Å, 4 Ir at 2.58 Å and 6 V (4 at 2.95 and 2 at 2.96 Å)", "Al": "4 Ir at 2.53 Å, 4 Co at 2.57 Å and 6 V (4 at 2.95 and 2 at 2.96 Å)"}, "lowest_mixture_of_other_formulas": [{"formula": "V3Ir", "space_group": "Pm-3n", "share_of_atoms": 0.329, "formation_energy_eV_per_atom": -0.563, "structure_is_from": "the Materials Project"}, {"formula": "Ir6ZnAl5", "space_group": "Cmmm", "share_of_atoms": 0.3, "formation_energy_eV_per_atom": -0.949, "structure_is_from": "Alexandria"}, {"formula": "Co", "share_of_atoms": 0.244}, {"formula": "Ir2Zn11", "space_group": "I-43m", "share_of_atoms": 0.115, "formation_energy_eV_per_atom": -0.225, "structure_is_from": "the Materials Project"}, {"formula": "VCo2Zn", "space_group": "Fm-3m", "share_of_atoms": 0.012, "formation_energy_eV_per_atom": -0.155, "structure_is_from": "the Materials Project"}], "energy_above_that_mixture_meV_per_atom": -6}, "structure": {"cell": {"a": 4.174, "c": 5.912}, "sites": [["V", "1a", 0, 0, 0], ["V", "1c", 0.5, 0.5, 0.5], ["Co", "2g", 0, 0.5, 0.2462], ["Ir", "2g", 0, 0.5, 0.7434], ["Zn", "1b", 0.5, 0.5, 0], ["Al", "1d", 0, 0, 0.5]], "relaxed_in": "r²SCAN", "before_relaxation": {"source": "a calculated one from the Open Quantum Materials Database", "space_group": "P-4m2", "cell": {"a": 4.191, "c": 5.918}, "sites": [["V", "1a", 0, 0, 0], ["V", "1c", 0.5, 0.5, 0.5], ["Co", "2g", 0, 0.5, 0.2508], ["Ir", "2g", 0, 0.5, 0.7439], ["Zn", "1b", 0.5, 0.5, 0], ["Al", "1d", 0, 0, 0.5]]}}, "notes_on_the_results": {"notes": ["The formation energy is relative to bcc V, ferromagnetic fcc Co (lower in r²SCAN than its usual form), fcc Ir, hcp Zn and fcc Al."]}, "run_times": {"relaxation_and_ground_state": ["The learned potential PET-OMat, first guess at the structure, which DFT may not use (8 atoms): 7 s on 4 vCPUs (AMD EPYC).", "r²SCAN single point, 7 runs (8 atoms): from 13 s (490 k-points, light settings) to 35 s (864 k-points, spin-polarised) on 4 vCPUs (AMD EPYC), summing to 2.8 min.", "r²SCAN single point, 7 runs (spin-polarised): from 15 s (16 atoms, 245 k-points, light settings) to 34 s (32 atoms, 128 k-points, light settings) on 16 vCPUs (AMD EPYC), summing to 2.5 min.", "r²SCAN relaxation (8 atoms, 392 k-points, spin-polarised, 5 steps): 15 s on 16 vCPUs (AMD EPYC).", "r²SCAN single point with band energies (8 atoms, 864 k-points, bands at 354 k-points, spin-polarised): 34 s on 16 vCPUs (AMD EPYC).", "r²SCAN single point with density of states (8 atoms, 245 k-points, 1,960-point k-mesh for the density of states, spin-polarised): 16 s on 16 vCPUs (AMD EPYC).", "r²SCAN+SOC single point with density of states (8 atoms, 245 k-points, 1,960-point k-mesh for the density of states): 28 s on 16 vCPUs (AMD EPYC).", "Together these used 76 vCPU-minutes."]}}